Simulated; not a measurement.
{"formula": "MnPd8Sn2", "space_group": "Immm", "property": "relaxed structure and formation energy", "method": {"name": "r²SCAN", "program": "dft", "known_error": "On magnetic metals in our tests, it missed measured formation enthalpies by 0.08 eV per atom and volumes by 2% on average. Its competing phases and elements may have used any of our builds. Put on one zero, their energies agreed within 0.13 meV per atom in nine of ten, but about one magnetic run in fifty ended in another state."}, "notes": ["A learned potential took the relaxation's first steps, and DFT finished it. No distortion of lower symmetry was looked for, except any that an order of spins or orbitals brings, so the crystal may be unstable against one.", "The values with spin–orbit coupling rest on a further run, with no atom moved and the spins started along c. All the others leave it out.", "The hull is built from a list of measured and predicted phases of these elements, in the same method. Most of those were relaxed by a learned potential and then loosely by DFT, which in a few left the potential's cell as it was.", "In our tests the cohesive energies of 22 transition metals missed by 0.4 eV per atom on average, and a compound carries its elements' errors in proportion.", "The states at the Fermi level are averaged over about 0.1 eV.", "A label such as Pd1 counts that element's sites, in the structure's order.", "The formation energy is relative to antiferromagnetic δ-Mn (lower in r²SCAN than its usual form), fcc Pd (ferromagnetic in r²SCAN, unlike the real metal; the moments lower that metal by about 10 meV per Pd atom) and grey Sn.", "Our list of phases has no other structure of this formula, so none was compared.", "r²SCAN puts grey tin, the reference for Sn, about 0.1 eV per atom too far below white tin, the metal (against the real difference in Mehl et al., arXiv:2010.07168). So a metal's formation energy can be about 0.1 eV too high for each Sn atom, as our fit to measured intermetallics also finds, with a wide scatter. That changes its energy above the hull only where elemental Sn is a competing phase.", "r²SCAN can give a metal moments that are too large, or that the real one lacks, and can choose the wrong order."], "structure": {"cell": {"a": 4.116, "b": 7.259, "c": 12.062}, "sites": [["Mn", "2a", 0, 0, 0], ["Pd", "4h", 0, 0.2148, 0.5], ["Pd", "4j", 0.5, 0, 0.1501], ["Pd", "8l", 0, 0.2648, 0.1603], ["Sn", "4i", 0, 0, 0.319]], "relaxed_in": "r²SCAN", "before_relaxation": {"source": "a calculated one from the Alexandria database", "space_group": "Immm", "cell": {"a": 4.146, "b": 7.33, "c": 12.146}, "sites": [["Mn", "2a", 0, 0, 0], ["Pd", "4h", 0, 0.2154, 0.5], ["Pd", "4j", 0.5, 0, 0.1497], ["Pd", "8l", 0, 0.2651, 0.1598], ["Sn", "4i", 0, 0, 0.3188]]}}, "values": {"formation_energy_eV_per_atom": -0.442, "energy_above_hull_meV_per_atom": 46, "cohesive_energy_eV_per_atom": 4.31, "band_gap_eV": 0.0, "states_at_fermi_level_per_eV_per_atom": 0.33, "unenhanced_sommerfeld_coefficient_mJ_per_K2_per_mol_of_atoms": 0.78, "density_g_per_cm3": 10.54, "volume_Å3_per_atom": 16.38, "magnetic_order": "antiferromagnetic", "kind_of_order_is_decided_in_this_method": true, "net_moment_μB_per_formula_unit": 0.0, "formation_energy_with_spin_orbit_eV_per_atom": -0.436, "band_gap_with_spin_orbit_eV": 0.0, "states_at_fermi_level_with_spin_orbit_per_eV_per_atom": 0.34, "dimensions_of_bonding": 3, "is_polar": false, "nearest_neighbours_Å": {"Pd–Sn": 2.68, "Mn–Pd": 2.73}, "neighbours": {"Mn": "12 Pd (4 at 2.73, 4 at 2.74 and 4 at 2.92 Å) [cuboctahedron]", "Pd1": "2 Sn at 2.68 Å, 7 Pd (2 at 2.75, 4 at 2.83 and 1 at 3.12 Å) and 2 Mn at 2.92 Å", "Pd2": "2 Mn at 2.74 Å, 8 Pd (2 at 2.75, 4 at 2.82 and 2 at 2.85 Å) and 2 Sn at 2.90 Å [cuboctahedron]", "Pd3": "3 Sn (2 at 2.69 and 1 at 2.71 Å), 1 Mn at 2.73 Å and 8 Pd (7 at 2.82 to 2.99 and 1 at 3.41 Å)", "Sn": "10 Pd at 2.68 to 2.90 Å"}, "shortest_distances_of_other_pairs_Å": {"Mn–Sn": 3.85}, "lowest_mixture_of_other_formulas": [{"formula": "Pd3Sn", "space_group": "Pm-3m", "share_of_atoms": 0.727, "formation_energy_eV_per_atom": -0.5, "structure_is_from": "the Materials Project"}, {"formula": "MnPd2", "space_group": "Pnma", "share_of_atoms": 0.273, "formation_energy_eV_per_atom": -0.454, "structure_is_from": "the Materials Project"}], "energy_above_that_mixture_meV_per_atom": 46}, "run_times": {"relaxation_and_ground_state": ["The learned potential PET-OMat, first guess at the structure, which DFT may not use (11 atoms): 7 s on 4 vCPUs (Intel Xeon).", "r²SCAN single point, 3 runs (11 atoms, spin-polarised): from 14 s (48 k-points) to 49 s (192 k-points, light settings) on 4 vCPUs (Intel Xeon), summing to 87 s.", "r²SCAN single point, 7 runs (spin-polarised): from 19 s (11 atoms, 288 k-points, light settings) to 53 s (22 atoms, 144 k-points, light settings) on 16 vCPUs (Intel Xeon), summing to 4.4 min.", "r²SCAN relaxation, 2 runs (spin-polarised): 25 s (11 atoms, 189 k-points, 6 steps) and 1.7 min (22 atoms, 240 k-points, 5 steps) on 16 vCPUs (Intel Xeon).", "r²SCAN single point with band energies (22 atoms, 240 k-points, bands at 120 k-points, spin-polarised): 2.9 min on 16 vCPUs (Intel Xeon).", "r²SCAN single point with density of states (22 atoms, 48 k-points, 384-point k-mesh for the density of states, spin-polarised): 48 s on 16 vCPUs (Intel Xeon).", "r²SCAN+SOC single point with density of states (22 atoms, 48 k-points, 384-point k-mesh for the density of states): 4.2 min on 16 vCPUs (Intel Xeon).", "Together these used 3.9 vCPU-hours."]}}